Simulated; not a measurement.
{"material": "amorphous Si₅₈Y₄₂ oxynitride with 9% N", "family": "silicate, aluminate and oxynitride glasses", "design": {"Al": 0, "Mg": 0, "Sr": 0, "La": 0, "Y": 42, "Sc": 0, "Ta": 0, "Ti": 0, "nitrogen": 9}, "nominal_atomic_percent": {"Si": 21.38, "Y": 15.48, "O": 57.46, "N": 5.68}, "method": "A learned potential (a NEP fitted to r²SCAN) cooled 16 melts of about 401 atoms from 3891 K at 7 K/ps in LAMMPS. Anions were kept from pairing in the melts, and any percentage of N in the name is of the anions. The densities and neighbours are the potential's, at 300 K, over the 16 that stayed amorphous. The mean coordination counts the anions around a cation, which lie within 2.1 Å of Si and 3 Å of Y, or 0.1 Å more for nitrogen. The neighbours are counted in the same way. The rest are means over small cells, which the potential quenched faster. r²SCAN in the DFT code relaxed the atoms without spin, in a cell whose volume the potential had set, and HSE06 was run on the result. A gap lies between a cell's highest filled and lowest empty levels at Γ, so tail and defect states count. The formation energy is from the elements' crystals and O₂ and N₂ molecules, with no correction. The quench is many orders of magnitude faster than any real melt's, and the glass has no hydrogen or pores, so a deposited film may be denser or lighter. This composition may crystallise, unmix or lose nitrogen when it is really melted.", "check_against_measurements": {"summary": "This method's density was compared with 56 measurements on bulk silicate, aluminate and oxynitride glasses, of which 23 were new after the potential's last refit. It was 4% low on average and 11% low at worst, in the only glass with Ta, and a change between two glasses was off by 3.7% (root mean square). Only one glass had Ti, and every one with nitrogen also had Mg, Sr, Sc, Y or La. The number density is the same quantity over the known mean mass, so it has the same errors. No deposited film was compared, and nor was any gap, formation energy or coordination number.", "properties": {"density": {"bar": "met", "least_change_taken_as_resolved": "8%"}, "number density": {"bar": "met", "least_change_taken_as_resolved": "8%"}}}, "density_g_per_cm3": {"mean": 3.653, "standard_error": 0.011}, "atoms_per_nm3": {"mean": 73.94, "standard_error": 0.2}, "mean_coordination": {"mean": 5.083, "standard_error": 0.01}, "formation_energy_ev_per_atom": {"mean": -3.105, "standard_error": 0.004}, "r2scan_gap_ev": {"mean": 4.003, "standard_error": 0.105}, "hse06_gap_ev": {"mean": 4.933, "standard_error": 0.103}, "each_glass_density_g_per_cm3": [3.623, 3.621, 3.74, 3.641, 3.652, 3.665, 3.61, 3.716, 3.68, 3.585, 3.682, 3.672, 3.649, 3.638, 3.593, 3.679], "neighbours": {"Si": {"O": {"number": 3.396, "distance_angstrom": 1.64}, "N": {"number": 0.607, "distance_angstrom": 1.712}}, "Y": {"O": {"number": 6.168, "distance_angstrom": 2.372}, "N": {"number": 0.407, "distance_angstrom": 2.497}}}, "small_cells": {"asked": 6, "relaxed": 6, "with_hse06": 6, "whose_relaxation_ended_early": 0, "with_crystalline_order": 0}, "run_times": ["a learned potential's quench at 7 K/ps in LAMMPS, 4 melts to a run, 4 runs (399 to 404 atoms): 3,385 to 3,523 s each on 4 vCPUs (AMD EPYC, Intel Xeon).", "a learned potential's quench of 6 small cells in LAMMPS (79 atoms): 182 s on 4 vCPUs (Intel Xeon).", "r²SCAN relaxation, 6 runs (79 to 81 atoms): 18 to 198 s each on 16 vCPUs (AMD EPYC, Intel Xeon).", "r²SCAN single point, 6 runs (79 to 81 atoms): 7 to 10 s each on 16 vCPUs (AMD EPYC).", "HSE06 single point, 6 runs (79 to 81 atoms): 10 to 43 s each on 16 vCPUs (AMD EPYC, Intel Xeon)."]}